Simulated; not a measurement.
{"formula": "CsPb3Br7", "space_group": "C2/m", "property": "effective masses", "method": {"name": "r²SCAN+rVV10 without spin–orbit coupling or phonons, as the bare bands' conductivity masses, averaged over each edge's carriers at 300 K", "program": "The DFT code and BoltzTraP2 26.3.1", "known_error": "Without spin–orbit coupling, masses in compounds of Tl, Pb, Bi, Po or At can be far off, and in our tests on two lead chalcogenides were about four times the measured ones or more."}, "notes": ["A carrier's mass is the harmonic mean over directions.", "The distance to the next band is the least at one k-point, among the states within 0.1 eV of the edge.", "Spin–orbit coupling on its heavy atoms can change the masses markedly.", "Coordinates of k are in the reciprocal axes of the conventional cell.", "The remaining notes are on the crystal's structure and ground state.", "Without spin–orbit coupling, the gap in r²SCAN+rVV10 of a halide of Tl or Pb is typically about 10% too narrow.", "With spin–orbit coupling a gap in r²SCAN+rVV10 is usually too narrow, so it needn't be nearer the real one than the gap without."], "structure": {"cell": {"a": 9.438, "b": 11.027, "c": 7.437, "beta": 104.06}, "sites": [["Cs", "2a", 0, 0, 0], ["Pb", "2b", 0, 0.5, 0], ["Pb", "4h", 0, 0.2728, 0.5], ["Br", "2c", 0, 0, 0.5], ["Br", "4i", 0.3453, 0, 0.3062], ["Br", "8j", 0.1847, 0.2985, 0.2178]], "relaxed_in": "r²SCAN+rVV10", "starting_structure": "a calculated one from the Alexandria database"}, "values": {"electron_mass_mₑ": 0.42, "electron_masses_by_direction_mₑ": {"at 2° from [101]": 0.25, "along b": 0.35, "at 16° from [10−1]": 5.7}, "electron_density_of_states_mass_mₑ": 1.2, "effective_density_of_conduction_states_at_300_K_per_cm3": 3.2e+19, "conduction_bottom_at": "near k = (0.01, 0.41, 0.5)", "distance_to_the_next_conduction_band_eV": 0.67, "hole_mass_mₑ": 1.4, "hole_masses_by_direction_mₑ": {"along b": 0.95, "at 14° from c": 1.6, "at 14° from the normal to the bc plane": 2.0}, "hole_density_of_states_mass_mₑ": 3.9, "effective_density_of_valence_states_at_300_K_per_cm3": 1.9e+20, "valence_top_at": "near k = (0.21, 0.79, −0.16)", "distance_to_the_next_valence_band_eV": 0.01}, "ground_state": {"method": "r²SCAN+rVV10", "program": "dft", "energy_above_hull_meV_per_atom": 44, "magnetic_order": "none"}, "run_times": {"this_property": ["r²SCAN+rVV10 single point with band energies, 6 runs (11 atoms, 24 k-points): from 11 s (bands at 52 k-points) to 43 s (bands at 257 k-points) on 16 vCPUs (Intel Xeon), summing to 2.7 min.", "r²SCAN+rVV10 single point with band energies (11 atoms, 24 k-points, bands at 2 k-points): 13 s on 4 vCPUs (Intel Xeon).", "BoltzTraP2, band interpolation and Boltzmann transport (11 atoms, 4 bands, 810 irreducible k-points): 23 s on 4 vCPUs (AMD EPYC).", "Together these used 46 vCPU-minutes."]}}